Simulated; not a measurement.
{"material": "amorphous SiO₂/largely crystalline HfO₂ with an oxide layer of 75% Nb and 25% La", "family": "dipole layers between amorphous silica and largely crystalline hafnia", "design": {"dopant": "Nb", "codopant": "La", "share": 25}, "added_cations_1e14_per_cm2": {"La": 1.81, "Nb": 5.44}, "method": "Learned potentials made this structure. NEP89 quenched the two films, and PET-MAD relaxed them, and then, with every mass set to 25 u, melted the middle of the stack at 5000 K, held it at 3200 K for 4.5 ps, cooled it to 1400 K in 9 ps and then to 100 K, and relaxed it. r²SCAN at 500 eV (PAW, Γ point, dipole correction) then relaxed it for up to 12 steps, towards 0.12 eV/Å. Atoms tagged 0 stayed where the potentials put them, and those tagged 2 moved as one body. The undoped stacks' and crystalline oxides' values were calculated beforehand in the DFT code, with the same PAW files. A threshold shift is the vacuum step of a blank, which is the same stack with a layer of HfO₂, less this stack's.", "check_against_measurements": "This method missed its check: for six elements, differences between mean shifts were 0.32 V off, where 0.25 was allowed and predicting no change gives 0.44. That supports a large change's direction, and not its size. The other quantities are unchecked. No measured shift was compared for Nb.", "limits": "There is no silicon channel, gate metal or fixed charge, and the layer was put at the interface by hand. The potentials have no explicit long-range electrostatics. PET-MAD's energies favour large dipoles more than r²SCAN's do, so it probably exaggerates differences between layers. The slab's free faces can set its gap. The melt's height is fixed by an assumed volume for each oxide, which the added thickness mostly repeats.", "note": "This is one small glass. Its step scatters from glass to glass by 0.6 to 1.2 V, depending on the layer, so only the mean of many is a prediction. A state's shares are as the DFT code divides it among the atoms, and another division would give other shares.", "zero_of_the_shifts": "The blank only adds HfO₂ to HfO₂, which should shift nothing, yet its vacuum step lies 0.26 ± 0.05 V from that of the stack with no layer, for an unknown cause. So the zero of these shifts is unsure by about that much, and those from the blank were mostly more negative than the measured ones. This layer's mean shift is negative from the blank and positive from the stack with no layer, so the calculation doesn't show which way it moves a threshold.", "threshold_shift_of_all_cells_V": {"mean": -0.256, "standard_error": 0.071, "cells": 127, "mean_from_the_stack_with_no_layer": 0.009}, "r2SCAN": {"vacuum_step_hafnia_less_silica_eV": -0.393, "slab_gap_eV": 2.927, "highest_filled_state_shares": {"O": 0.95, "Si": 0.0, "Hf": 0.04, "La": 0.0, "Nb": 0.0}, "lowest_empty_state_shares": {"O": 0.31, "Si": 0.01, "Hf": 0.01, "La": 0.01, "Nb": 0.66}, "threshold_shift_V": -1.468, "largest_force_left_eV_per_angstrom": 0.084, "dopants": {"La": {"effective_coordination_number": 4.47, "oxygen_bond_angstrom": 2.351, "share_of_its_oxygens_on_Si": 0.5, "share_of_its_oxygens_on_Hf": 0.4}, "Nb": {"effective_coordination_number": 4.49, "oxygen_bond_angstrom": 1.902, "share_of_its_oxygens_on_Si": 0.21, "share_of_its_oxygens_on_Hf": 0.54}}, "Si_O_Si_bridges": 44, "oxygens_on_one_Si": 9, "O_O_bonds": 0}, "structure_from_the_learned_potentials": {"cell_angstrom": [10.5, 10.5, 30.0], "elements": "O O O O Si O Si O O O O O Si O O Si Si Si O Si Si O O O Si O Si O O Si O O O Si O O O O O Si Si O O Si O O O O O Si Si O O O O O O Si Si O Si O O O Si Si O O Si O O Si O Hf Hf O O O O O O O O O O O O Hf O O Hf Hf O O O Hf Hf O O Hf O Hf Hf O Hf Hf Hf Hf O O Hf O Hf O O O O O O O O O O Hf O O O O Hf Hf Hf Hf O O O O Hf O Hf O O Hf O O O La O La O O O O O O O Nb O O O O O Nb O O O Nb O Nb Nb Nb", "tags": "01001111001000010100011011110001001000001110110010001011111100011010110121211222221112211222122211121112112111222212111121112122211212222221211111111111111111111111111111", "positions_angstrom": [[7.958, 3.794, 7.728], [6.181, 8.605, 10.133], [5.118, 6.359, 5.428], [9.864, 5.05, 6.177], [2.872, 9.746, 9.633], [0.768, 2.862, 9.921], [3.291, 4.669, 10.864], [6.491, 10.403, 12.076], [9.252, 0.925, 7.88], [0.346, 1.408, 5.746], [4.795, 4.655, 11.464], [6.62, 9.999, 7.742], [1.799, 3.466, 8.69], [5.679, 4.941, 7.517], [5.818, 0.955, 5.569], [9.906, 3.447, 15.034], [1.825, 1.175, 6.424], [6.107, 8.866, 11.741], [1.164, 7.209, 6.635], [4.845, 2.131, 6.12], [5.746, 4.946, 5.884], [6.529, 3.842, 9.755], [6.45, 2.517, 11.839], [1.703, 10.051, 6.43], [0.871, 1.331, 10.656], [9.332, 6.596, 18.424], [8.057, 6.592, 11.951], [4.032, 0.471, 16.812], [5.318, 7.782, 7.758], [0.31, 5.913, 7.209], [3.46, 8.271, 6.083], [2.282, 4.143, 11.975], [8.858, 8.914, 8.908], [5.643, 9.071, 8.691], [2.7, 8.75, 10.903], [2.117, 8.838, 8.508], [7.311, 4.863, 5.419], [4.976, 3.59, 5.368], [1.847, 2.175, 7.712], [2.095, 8.552, 6.91], [9.523, 7.539, 9.459], [2.345, 2.052, 20.223], [7.691, 0.759, 9.983], [9.296, 1.217, 6.25], [7.333, 5.114, 11.979], [3.181, 3.792, 9.462], [4.357, 10.012, 9.009], [9.771, 6.56, 8.234], [8.488, 6.727, 10.39], [6.4, 3.652, 8.201], [5.002, 7.804, 6.158], [8.697, 2.614, 5.674], [0.447, 7.639, 10.212], [8.28, 0.032, 5.7], [10.256, 0.28, 10.132], [8.738, 1.46, 12.241], [2.834, 6.166, 10.314], [8.95, 0.06, 9.2], [7.326, 1.175, 11.534], [9.004, 3.814, 16.328], [6.719, 10.214, 6.105], [3.318, 1.574, 5.846], [5.481, 2.404, 7.63], [0.66, 1.542, 12.263], [9.81, 0.845, 13.324], [8.514, 4.124, 6.232], [2.274, 0.672, 10.125], [6.064, 8.851, 5.48], [6.28, 4.047, 11.317], [7.143, 7.822, 12.399], [1.253, 4.799, 7.941], [1.903, 7.349, 10.891], [6.324, 2.358, 22.808], [3.469, 9.18, 20.594], [7.788, 2.355, 24.201], [3.756, 8.348, 15.79], [10.414, 3.763, 20.846], [1.07, 5.858, 22.812], [1.071, 9.362, 22.808], [1.073, 2.361, 22.818], [9.046, 9.371, 22.611], [3.835, 7.612, 24.567], [7.737, 0.62, 20.367], [2.13, 8.696, 13.786], [5.58, 1.665, 18.792], [6.641, 4.103, 24.63], [3.798, 9.372, 22.612], [1.371, 5.819, 16.346], [4.507, 9.17, 18.848], [3.833, 4.11, 24.578], [5.211, 7.606, 23.102], [7.793, 5.855, 24.2], [0.909, 4.1, 15.271], [1.396, 7.61, 24.62], [9.049, 2.359, 22.619], [5.205, 0.608, 23.1], [4.222, 2.378, 20.334], [5.97, 9.262, 14.665], [2.105, 9.939, 19.268], [10.455, 0.611, 23.103], [9.705, 9.476, 18.556], [3.87, 5.967, 20.531], [6.226, 10.229, 19.366], [6.646, 7.606, 24.626], [0.8, 6.662, 19.447], [9.146, 9.447, 20.537], [7.793, 9.359, 24.197], [1.225, 3.386, 19.248], [10.287, 0.565, 20.927], [8.523, 0.209, 14.306], [2.543, 5.858, 24.197], [6.32, 9.357, 22.812], [2.542, 2.359, 24.206], [9.08, 4.11, 24.574], [1.723, 7.415, 17.782], [1.389, 0.608, 24.63], [8.554, 8.574, 16.065], [7.456, 8.558, 19.656], [2.41, 7.522, 20.452], [7.062, 6.59, 17.387], [9.08, 0.607, 24.576], [10.265, 7.755, 20.857], [4.872, 4.171, 20.965], [8.075, 4.802, 17.782], [6.638, 0.608, 24.626], [1.418, 10.182, 16.682], [3.831, 0.611, 24.574], [1.392, 4.112, 24.632], [10.458, 7.611, 23.099], [0.652, 0.452, 18.391], [2.959, 9.106, 17.413], [10.457, 4.107, 23.106], [10.02, 2.121, 18.854], [9.048, 5.861, 22.615], [9.085, 7.612, 24.568], [3.8, 5.856, 22.614], [2.542, 9.362, 24.196], [3.798, 2.363, 22.62], [5.205, 4.104, 23.106], [1.572, 2.138, 17.578], [6.322, 5.854, 22.815], [8.918, 2.412, 20.468], [4.89, 7.679, 21.028], [4.855, 0.447, 20.912], [1.408, 6.791, 12.338], [2.196, 1.75, 15.444], [9.422, 6.703, 12.805], [0.101, 4.485, 12.002], [9.324, 3.991, 13.663], [4.586, 6.131, 18.637], [10.33, 9.745, 13.144], [0.678, 4.976, 17.992], [3.69, 0.441, 14.057], [7.926, 3.812, 19.432], [4.698, 8.531, 12.431], [4.479, 4.777, 17.409], [6.675, 1.366, 15.835], [3.688, 3.562, 18.568], [2.052, 5.144, 20.084], [10.302, 1.836, 14.65], [6.218, 4.034, 17.201], [5.247, 1.846, 16.878], [0.373, 7.127, 15.189], [3.29, 5.538, 16.162], [4.168, 3.039, 15.966], [7.361, 10.024, 15.512], [6.952, 9.842, 17.508], [3.992, 9.189, 14.102], [8.145, 8.019, 17.831], [0.425, 7.988, 13.567]]}, "structure_after_r2SCAN": {"cell_angstrom": [10.5, 10.5, 30.0], "elements": "O O O O Si O Si O O O O O Si O O Si Si Si O Si Si O O O Si O Si O O Si O O O Si O O O O O Si Si O O Si O O O O O Si Si O O O O O O Si Si O Si O O O Si Si O O Si O O Si O Hf Hf O O O O O O O O O O O O Hf O O Hf Hf O O O Hf Hf O O Hf O Hf Hf O Hf Hf Hf Hf O O Hf O Hf O O O O O O O O O O Hf O O O O Hf Hf Hf Hf O O O O Hf O Hf O O Hf O O O La O La O O O O O O O Nb O O O O O Nb O O O Nb O Nb Nb Nb", "tags": "01001111001000010100011011110001001000001110110010001011111100011010110121211222221112211222122211121112112111222212111121112122211212222221211111111111111111111111111111", "positions_angstrom": [[7.958, 3.794, 7.728], [6.16, 8.583, 10.137], [5.118, 6.359, 5.428], [9.864, 5.05, 6.177], [2.881, 9.732, 9.646], [0.786, 2.843, 9.925], [3.324, 4.652, 10.856], [6.443, 10.356, 12.09], [9.252, 0.925, 7.88], [0.346, 1.408, 5.746], [4.833, 4.613, 11.455], [6.62, 9.999, 7.742], [1.799, 3.466, 8.69], [5.679, 4.941, 7.517], [5.818, 0.955, 5.569], [10.066, 3.189, 15.197], [1.825, 1.175, 6.424], [6.122, 8.8, 11.76], [1.164, 7.209, 6.635], [4.845, 2.131, 6.12], [5.746, 4.946, 5.884], [6.543, 3.798, 9.758], [6.554, 2.496, 11.87], [1.703, 10.051, 6.43], [0.893, 1.31, 10.664], [9.569, 6.245, 18.545], [8.136, 6.554, 11.987], [4.227, 0.119, 17.076], [5.318, 7.782, 7.758], [0.31, 5.913, 7.209], [3.46, 8.271, 6.083], [2.32, 4.122, 11.965], [8.858, 8.914, 8.908], [5.643, 9.071, 8.691], [2.737, 8.73, 10.912], [2.117, 8.838, 8.508], [7.311, 4.863, 5.419], [4.976, 3.59, 5.368], [1.847, 2.175, 7.712], [2.095, 8.552, 6.91], [9.55, 7.541, 9.468], [2.514, 1.636, 20.394], [7.738, 0.737, 10.039], [9.296, 1.217, 6.25], [7.388, 5.079, 11.98], [3.192, 3.788, 9.445], [4.357, 10.012, 9.009], [9.771, 6.56, 8.234], [8.562, 6.715, 10.427], [6.4, 3.652, 8.201], [5.002, 7.804, 6.158], [8.697, 2.614, 5.674], [0.492, 7.639, 10.186], [8.28, 0.032, 5.7], [10.298, 0.258, 10.104], [8.744, 1.257, 12.386], [2.871, 6.154, 10.322], [8.97, 0.054, 9.209], [7.357, 1.099, 11.604], [9.175, 3.468, 16.524], [6.719, 10.214, 6.105], [3.318, 1.574, 5.846], [5.481, 2.404, 7.63], [0.653, 1.495, 12.259], [9.883, 0.654, 13.411], [8.514, 4.124, 6.232], [2.301, 0.663, 10.134], [6.064, 8.851, 5.48], [6.325, 4.011, 11.327], [7.243, 7.818, 12.379], [1.253, 4.799, 7.941], [1.926, 7.332, 10.896], [6.53, 1.898, 23.031], [3.742, 8.72, 20.811], [7.995, 1.895, 24.423], [3.918, 8.035, 15.935], [10.598, 3.334, 21.088], [1.277, 5.398, 23.034], [1.278, 8.902, 23.03], [1.28, 1.901, 23.04], [9.253, 8.911, 22.833], [4.041, 7.152, 24.79], [7.95, 0.205, 20.596], [2.27, 8.47, 13.96], [5.79, 1.284, 19.021], [6.847, 3.643, 24.853], [4.004, 8.912, 22.834], [1.542, 5.521, 16.533], [4.764, 8.748, 19.046], [4.04, 3.65, 24.8], [5.417, 7.146, 23.324], [8.0, 5.395, 24.422], [1.074, 3.778, 15.484], [1.602, 7.15, 24.842], [9.256, 1.899, 22.841], [5.411, 0.148, 23.323], [4.396, 1.933, 20.556], [6.14, 8.968, 14.799], [2.38, 9.51, 19.51], [10.661, 0.151, 23.325], [9.954, 9.066, 18.787], [4.068, 5.51, 20.756], [6.453, 9.846, 19.538], [6.853, 7.146, 24.849], [1.027, 6.281, 19.65], [9.342, 9.008, 20.762], [8.0, 8.899, 24.419], [1.383, 3.019, 19.47], [10.515, 0.104, 21.12], [8.648, -0.07, 14.415], [2.75, 5.398, 24.419], [6.527, 8.897, 23.034], [2.748, 1.899, 24.428], [9.287, 3.65, 24.797], [1.93, 7.056, 17.966], [1.596, 0.148, 24.852], [8.757, 8.282, 16.195], [7.676, 8.168, 19.81], [2.637, 7.093, 20.651], [7.285, 6.264, 17.563], [9.287, 0.147, 24.798], [10.465, 7.311, 21.066], [5.062, 3.712, 21.186], [8.256, 4.453, 17.984], [6.844, 0.148, 24.848], [1.619, 9.817, 16.97], [4.038, 0.151, 24.796], [1.599, 3.652, 24.854], [10.665, 7.151, 23.321], [0.897, 0.06, 18.738], [3.191, 8.748, 17.625], [10.664, 3.647, 23.328], [10.197, 1.71, 19.096], [9.254, 5.401, 22.837], [9.292, 7.152, 24.79], [4.007, 5.396, 22.837], [2.749, 8.902, 24.418], [4.005, 1.903, 22.842], [5.412, 3.644, 23.328], [1.737, 1.764, 17.829], [6.528, 5.394, 23.038], [9.088, 2.016, 20.683], [5.114, 7.207, 21.245], [5.067, 0.003, 21.121], [1.438, 6.756, 12.335], [2.306, 1.388, 15.724], [9.47, 6.594, 12.887], [0.137, 4.351, 12.147], [9.461, 3.843, 13.877], [4.757, 5.739, 18.849], [10.526, 9.614, 13.222], [0.91, 4.614, 18.193], [3.868, 0.162, 14.322], [8.149, 3.457, 19.632], [4.764, 8.376, 12.504], [4.642, 4.41, 17.601], [6.839, 1.038, 16.049], [3.911, 3.162, 18.769], [2.238, 4.729, 20.315], [10.422, 1.599, 14.728], [6.396, 3.678, 17.407], [5.42, 1.52, 17.11], [0.584, 6.772, 15.238], [3.446, 5.195, 16.363], [4.31, 2.686, 16.19], [7.538, 9.723, 15.665], [7.186, 9.509, 17.677], [4.168, 8.92, 14.275], [8.384, 7.688, 17.98], [0.569, 7.822, 13.714]]}, "run_times": ["melt and quench of 2 cells with the learned potential PET-MAD, 64 runs (170 atoms): 2,543 to 5,488 s each on 4 vCPUs (AMD EPYC, Intel Xeon).", "r²SCAN relaxation, 128 runs (170 atoms): 110 to 845 s each on 16 vCPUs (AMD EPYC, Intel Xeon).", "HSE06 single point, 4 runs (170 atoms): 463 to 545 s each on 16 vCPUs (AMD EPYC)."]}